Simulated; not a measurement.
{"formula": "CrHf2S4", "space_group": "C2/m", "property": "relaxed structure and formation energy", "method": {"name": "r²SCAN", "program": "dft", "known_error": "On magnetic metals in our tests, it missed measured formation enthalpies by 0.08 eV per atom and volumes by 2% on average. Its competing phases and elements may have used any of our builds. Put on one zero, their energies agreed within 0.13 meV per atom in nine of ten, but about one magnetic run in fifty ended in another state."}, "notes": ["A learned potential took the relaxation's first steps, and DFT finished it. No distortion of lower symmetry was looked for, except any that an order of spins or orbitals brings, so the crystal may be unstable against one.", "The values with spin–orbit coupling rest on a further run, with no atom moved and the spins started along c. All the others leave it out.", "The hull is built from a list of measured and predicted phases of these elements, in the same method. Most of those were relaxed by a learned potential and then loosely by DFT, which in a few left the potential's cell as it was.", "In our tests the cohesive energies of 22 transition metals missed by 0.4 eV per atom on average, and a compound carries its elements' errors in proportion.", "The states at the Fermi level are averaged over about 0.1 eV.", "A label such as S1 counts that element's sites, in the structure's order.", "Our list of phases has no other structure of this formula, so none was compared.", "Without a U, r²SCAN can turn an insulating sulfide or selenide with moments into a metal, as r²SCAN did GaV₄S₈ in our tests, though most such metals had no gap in HSE06 either.", "r²SCAN can give a metal moments that are too large, or that the real one lacks, and can choose the wrong order.", "r²SCAN puts the magnetic metals Cr, Fe and Co too low in energy beside many of their compounds, so this crystal's energy above the hull may be too high."], "structure": {"cell": {"a": 13.626, "b": 3.556, "c": 6.157, "beta": 116.59}, "sites": [["Cr", "2a", 0, 0, 0], ["Hf", "4i", 0.2575, 0, 0.2537], ["S", "4i", 0.1223, 0, 0.7983], ["S", "4i", 0.3738, 0, 0.7131]], "relaxed_in": "r²SCAN", "before_relaxation": {"source": "a guess, made by putting other elements into a known structure and scaling its cell", "space_group": "C2/m", "cell": {"a": 13.382, "b": 3.52, "c": 6.133, "beta": 117.17}, "sites": [["Cr", "2a", 0, 0, 0], ["Hf", "4i", 0.2569, 0, 0.2509], ["S", "4i", 0.1156, 0, 0.7925], ["S", "4i", 0.3821, 0, 0.7218]]}}, "values": {"formation_energy_eV_per_atom": -1.519, "energy_above_hull_meV_per_atom": 27, "cohesive_energy_eV_per_atom": 5.52, "band_gap_eV": 0.0, "states_at_fermi_level_per_eV_per_atom": 0.3, "unenhanced_sommerfeld_coefficient_mJ_per_K2_per_mol_of_atoms": 0.71, "density_g_per_cm3": 6.69, "volume_Å3_per_atom": 19.06, "magnetic_order": "antiferromagnetic", "kind_of_order_is_decided_in_this_method": true, "net_moment_μB_per_formula_unit": 0.0, "formation_energy_with_spin_orbit_eV_per_atom": -1.516, "band_gap_with_spin_orbit_eV": 0.0, "states_at_fermi_level_with_spin_orbit_per_eV_per_atom": 0.3, "dimensions_of_bonding": 3, "is_polar": false, "nearest_neighbours_Å": {"Cr–S": 2.48, "Hf–S": 2.53}, "neighbours": {"Cr": "6 S (2 at 2.48 and 4 at 2.55 Å) and 2 Hf at 3.14 Å [CrS₆ octahedron]", "Hf": "6 S at 2.53 to 2.59 Å and 1 Cr at 3.14 Å [HfS₆ octahedron, angles 84 to 93°]", "S1": "1 Cr at 2.48 Å and 3 Hf (2 at 2.53 and 1 at 2.58 Å)", "S2": "3 Hf (1 at 2.55 and 2 at 2.59 Å) and 2 Cr at 2.55 Å"}, "shortest_distances_of_other_pairs_Å": {"Hf–Hf": 3.52, "Cr–Cr": 3.56}, "lowest_mixture_of_other_formulas": [{"formula": "HfS2", "space_group": "P-3m1", "share_of_atoms": 0.857, "formation_energy_eV_per_atom": -1.804, "structure_is_from": "the Materials Project"}, {"formula": "Cr", "share_of_atoms": 0.143}], "energy_above_that_mixture_meV_per_atom": 27}, "notes_on_the_results": {"notes": ["Through its 6 S, Cr shares faces with 2 Hf, edges with 2 Cr, and corners with 12 Hf. Through its 6 S, Hf shares a face with 1 Cr, edges with 6 Hf, and corners with 6 Cr.", "The formation energy is relative to antiferromagnetic bcc Cr, hcp Hf and orthorhombic S₈."]}, "run_times": {"relaxation_and_ground_state": ["The learned potential PET-OMat, first guess at the structure, which DFT may not use (7 atoms): 12 s on 4 vCPUs (AMD EPYC).", "r²SCAN single point, 5 runs (7 atoms, spin-polarised): from 11 s to 19 s (both of those: 288 k-points, light settings) on 4 vCPUs (AMD EPYC), summing to 73 s.", "r²SCAN single point, 10 runs (spin-polarised): from 9 s (7 atoms, 384 k-points, light settings) to 40 s (28 atoms, 72 k-points, light settings) on 16 vCPUs (AMD EPYC), summing to 3.2 min.", "r²SCAN relaxation, 3 runs (spin-polarised): from 19 s (7 atoms, 288 k-points, 6 steps) to 42 s (14 atoms, 324 k-points, 4 steps) on 16 vCPUs (AMD EPYC), summing to 81 s.", "r²SCAN single point with band energies (14 atoms, 324 k-points, bands at 240 k-points, spin-polarised): 47 s on 16 vCPUs (AMD EPYC).", "r²SCAN single point with density of states (14 atoms, 72 k-points, 576-point k-mesh for the density of states, spin-polarised): 32 s on 16 vCPUs (AMD EPYC).", "r²SCAN+SOC single point with density of states (14 atoms, 72 k-points, 576-point k-mesh for the density of states): 2.1 min on 16 vCPUs (AMD EPYC).", "Together these used 2.2 vCPU-hours."]}}